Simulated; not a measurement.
{"formula": "Y2Ga4Al3", "space_group": "Cmce", "property": "relaxed structure and formation energy", "method": {"name": "r²SCAN", "program": "dft", "known_error": "On alloys and other crystals with few anions or none in our tests, it missed measured formation enthalpies by 0.05 eV per atom and volumes by 1.5% on average. Its competing phases and elements may have used any of our builds. Put on one zero, their energies agreed within 0.13 meV per atom in nine of ten, but about one magnetic run in fifty ended in another state."}, "notes": ["A learned potential took the relaxation's first steps, and DFT finished it. No distortion of lower symmetry was looked for, except any that an order of spins or orbitals brings, so the crystal may be unstable against one.", "The hull is built from a list of measured and predicted phases of these elements, in the same method. Most of those were relaxed by a learned potential and then loosely by DFT, which in a few left the potential's cell as it was.", "In our tests the cohesive energies of 22 transition metals missed by 0.4 eV per atom on average, and a compound carries its elements' errors in proportion.", "The states at the Fermi level are averaged over about 0.1 eV.", "A label such as Ga1 counts that element's sites, in the structure's order.", "The formation energy is relative to hcp Y (ferromagnetic in r²SCAN, unlike the real metal; the moments lower that metal by about 40 meV per Y atom), α-Ga and fcc Al.", "Our list of phases has no other structure of this formula, so none was compared."], "structure": {"cell": {"a": 5.752, "b": 15.275, "c": 7.771}, "sites": [["Y", "8f", 0, 0.112, 0.4117], ["Ga", "8e", 0.25, 0.4478, 0.25], ["Ga", "8f", 0, 0.181, 0.0372], ["Al", "4a", 0, 0, 0], ["Al", "8e", 0.25, 0.2804, 0.25]], "relaxed_in": "r²SCAN", "before_relaxation": {"source": "a calculated one from the Alexandria database", "space_group": "Cmce", "cell": {"a": 5.799, "b": 15.342, "c": 7.835}, "sites": [["Y", "8f", 0, 0.1122, 0.4134], ["Ga", "8e", 0.25, 0.4478, 0.25], ["Ga", "8f", 0, 0.1803, 0.0375], ["Al", "4a", 0, 0, 0], ["Al", "8e", 0.25, 0.28, 0.25]]}}, "values": {"formation_energy_eV_per_atom": -0.489, "energy_above_hull_meV_per_atom": 26, "cohesive_energy_eV_per_atom": 3.86, "band_gap_eV": 0.0, "states_at_fermi_level_per_eV_per_atom": 0.31, "unenhanced_sommerfeld_coefficient_mJ_per_K2_per_mol_of_atoms": 0.74, "density_g_per_cm3": 5.23, "volume_Å3_per_atom": 18.97, "magnetic_order": "none", "dimensions_of_bonding": 3, "is_polar": false, "nearest_neighbours_Å": {"Ga–Al": 2.55, "Y–Ga": 3.09}, "neighbours": {"Y": "8 Ga at 3.09 to 3.31 Å, 7 Al (2 at 3.20, 4 at 3.42 and 1 at 3.63 Å) and 1 Y at 3.69 Å", "Ga1": "3 Al (2 at 2.55 and 1 at 2.56 Å), 2 Ga at 2.88 Å and 4 Y (2 at 3.13 and 2 at 3.15 Å)", "Ga2": "5 Al (2 at 2.67, 2 at 2.72 and 1 at 2.78 Å), 4 Y (2 at 3.09, 1 at 3.10 and 1 at 3.31 Å) and 2 Ga at 3.30 Å", "Al1": "6 Ga (4 at 2.55 and 2 at 2.78 Å) and 4 Y at 3.42 Å", "Al2": "5 Ga (1 at 2.56, 2 at 2.67 and 2 at 2.72 Å), 2 Al at 2.88 Å and 4 Y (2 at 3.20 and 2 at 3.42 Å)"}, "lowest_mixture_of_other_formulas": [{"formula": "YGa2", "space_group": "P6/mmm", "share_of_atoms": 0.667, "formation_energy_eV_per_atom": -0.773, "structure_is_from": "the Materials Project"}, {"formula": "Al", "share_of_atoms": 0.333}], "energy_above_that_mixture_meV_per_atom": 26}, "notes_on_the_results": {"notes": ["The relaxed crystal is itself among the listed phases, one from Alexandria.", "No lower state came from starting with parallel or opposed spins."]}, "run_times": {"relaxation_and_ground_state": ["The learned potential PET-MAD, first guess at the structure, which DFT may not use (18 atoms): 10 s on 4 vCPUs (Intel Xeon).", "r²SCAN single point, 2 runs (18 atoms): 12 s (96 k-points, light settings) and 20 s (36 k-points, spin-polarised) on 4 vCPUs (AMD EPYC).", "r²SCAN single point, 8 runs: from 10 s (18 atoms, 96 k-points, spin-polarised, light settings) to 17 s (36 atoms, 48 k-points, spin-polarised, light settings) on 16 vCPUs (AMD EPYC), summing to 1.9 min.", "r²SCAN relaxation, 2 runs (18 atoms): 12 s (120 k-points, 6 steps) and 22 s (300 k-points, 4 steps) on 16 vCPUs (AMD EPYC).", "r²SCAN single point with band energies (18 atoms, 144 k-points, bands at 136 k-points): 20 s on 16 vCPUs (AMD EPYC).", "Together these used 47 vCPU-minutes."]}}